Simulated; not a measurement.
{"formula": "La3CuGeSe7", "space_group": "P6_3", "property": "the gap in a hybrid that is tuned to an exact condition in this crystal", "method": {"name": "an optimally tuned hybrid, starting from the crystal as relaxed in r²SCAN+rVV10", "program": "Our DFT code; Quantum ESPRESSO 7.5 and the patched development version 8.0dev_s227 for the tuning; Wannier90 4.0.3", "run_in": "an optimally tuned hybrid with spin–orbit coupling", "in_general": "It is a PBE-based variant of Wing et al.'s hybrid (arXiv:2012.03278). Exact exchange has a share 1/ε∞ at long range. At short range it is tuned until removing an electron from a valence Wannier function costs its level's depth. Elements beyond Ni bring spin–orbit coupling. On 16 simple solids' measured cells, ours missed measured gaps by 0.13 eV on average, 0.4 at worst, allowing for omitted zero-point motion. Quantum ESPRESSO gives the energies, Wannier90 the function, pydefect the images' term and our DFT code the bands. Our own scripts find the share and the function's level and spread, and take spin–orbit coupling and off-mesh edges from a simpler hybrid.", "caveats": ["With r²SCAN's permittivity in place of a hybrid's, this version's gaps lay 0.1 eV under the published method's on average in 16 solids, and 0.3 eV under at most."]}, "notes": ["The crystal as relaxed in r²SCAN+rVV10 was calculated, with no atom moved, in a hybrid based on PBE whose share of exact exchange changes smoothly with the distance between electrons, from one value to another, and is half-way at 1.3 Å. That distance, set by a range parameter of 0.2 per bohr, is held fixed. Quantum ESPRESSO and Wannier90 tuned the share, and our DFT code gave the bands.", "None of the solids behind this hybrid's stated error has an element beyond Ba, so its error here may be larger."], "values": {"band_gap_by_the_optimally_tuned_hybrid_in_eV": 2.32, "excess_of_the_least_direct_gap_over_the_band_gap_by_the_optimally_tuned_hybrid_in_eV": 0.1, "tuned_share_of_exact_exchange_at_short_range_in_%": 30.2, "spread_of_the_Wannier_function_that_it's_tuned_on_in_Å²": 2.83}, "structure": {"cell": {"a": 10.718, "c": 6.154}, "sites": [["La", "6c", 0.1306, 0.3562, 0], ["Cu", "2a", 0, 0, 0.0274], ["Ge", "2b", "1/3", "2/3", 0.4147], ["Se", "2b", "1/3", "2/3", 0.7924], ["Se", "6c", 0.0926, 0.2524, 0.5165], ["Se", "6c", 0.1006, 0.5797, 0.2644]], "relaxed_in": "r²SCAN+rVV10", "starting_structure": "a measured one from the Crystallography Open Database"}, "notes_on_the_results": {"notes": ["At long range the share is 12.5%, the inverse of the electronic permittivity, which by perturbation theory in r²SCAN is 7.98, the mean of the principal values 7.82, 8.06 and 8.06.", "The share at short range was tuned on a Wannier function of the topmost isolated valence bands (25 per formula unit). Of the functions nearest to Se, which make up 85% of the levels near the valence top, it had the highest mean level in a first trial. Its centre is at Se, and its spread is 2.83 Å².", "In exact theory, taking an electron out of the highest filled level costs just that level's depth. A solid's bands are too spread out to show whether a hybrid obeys this, so it is asked of the function. In a cell of 48 atoms, with 0.24 eV added for the hole's periodic images, taking the electron out cost 0.09 eV more than the depth at a share of 25%, and within 0.01 eV of the depth at a share of 30%. A straight line through those gives the tuned share, 30.2%. An error of a tenth in the images' term would move that by 1.4 points.", "Band gap in the tuned hybrid, with spin–orbit coupling: 2.32 eV, indirect, from a point near k = (0, 0, 0.12) to a point near k = (0, 0, 0.35). At their nearest, the two edges' k-points lie 0.23 Å⁻¹ apart. The least direct gap is 2.42 eV, at a point near k = (0, 0, 0.33). Without the coupling the band gap is 2.45 eV. The change that the coupling makes was found on a coarser k-mesh. Here k is in the reciprocal axes of the conventional cell."]}, "run_times": {"this_calculation": ["Our DFT code, r²SCAN DFPT permittivity and Born charges with their ground state (24 atoms, 45 k-points, further k-points of its own for the field's response): 56 s on 16 vCPUs (AMD EPYC).", "pydefect, image-charge correction: 2 s on 4 vCPUs (AMD EPYC).", "Our DFT code, PBE-based global hybrid single point with band energies (24 atoms, 36 k-points, bands at 6 k-points): 5.1 min on 32 vCPUs (AMD EPYC).", "Our DFT code, PBE-based global hybrid single point with band energies (24 atoms, 12 k-points, bands at 7 k-points): 15 min on 16 vCPUs (Intel Xeon).", "Our DFT code, range-separated hybrid single point (24 atoms, 36 k-points): 5.7 min on 32 vCPUs (AMD EPYC).", "Our DFT code, range-separated hybrid single point (24 atoms, 12 k-points): 8.6 min on 16 vCPUs (Intel Xeon).", "Our DFT code, r²SCAN+SOC single point with band energies (24 atoms, 16 k-points, with a search for the band edges over many further k-points): 36 s on 16 vCPUs (AMD EPYC).", "Our DFT code, PBE-based global hybrid+SOC single point with band energies (24 atoms, 12 k-points, bands at 3 k-points): 41 min on 8 vCPUs (AMD EPYC)."]}}